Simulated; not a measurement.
{"formula": "PtCrO2", "space_group": "R-3m", "property": "relaxed structure and formation energy", "method": {"name": "r²SCAN+U (U = 1 eV on Cr)", "program": "dft", "known_error": "On oxides and halides with a U in our tests, it missed measured formation enthalpies by 0.03 eV per atom and volumes by 1% on average. Its competing phases and elements may have used any of our builds. Put on one zero, their energies agreed within 0.13 meV per atom in nine of ten, but about one magnetic run in fifty ended in another state."}, "notes": ["A learned potential took the relaxation's first steps, and DFT finished it. No distortion of lower symmetry was looked for, except any that an order of spins or orbitals brings, so the crystal may be unstable against one.", "The values with spin–orbit coupling rest on a further run, with no atom moved and the spins started along c. All the others leave it out.", "The hull is built from a list of measured and predicted phases of these elements, in the same method. Most of those were relaxed by a learned potential and then loosely by DFT, which in a few left the potential's cell as it was.", "The energies of the metals with a U, and of O₂, F₂ and Cl₂, each have a shift that is fitted to measured formation enthalpies.", "The states at the Fermi level are averaged over about 0.1 eV.", "The formation energy is relative to fcc Pt, Cr's fitted energy and O₂'s fitted energy.", "Our list of phases has no other structure of this formula, so none was compared.", "The relaxed crystal is itself among the listed phases, one from the Materials Project.", "A non-collinear magnetic order, of which none was calculated, may be lower.", "r²SCAN+U can choose the wrong magnetic order, or give one to a crystal that really has none."], "caution": "Some of these results are doubtful; see the notes after them.", "structure": {"cell": {"a": 2.911, "c": 18.249}, "sites": [["Pt", "3a", 0, 0, 0], ["Cr", "3b", 0, 0, 0.5], ["O", "6c", 0, 0, 0.1103]], "relaxed_in": "r²SCAN+U (U = 1 eV on Cr)", "before_relaxation": {"source": "a calculated one from the Materials Project", "space_group": "R-3m", "cell": {"a": 2.928, "c": 18.186}, "sites": [["Pt", "3a", 0, 0, 0], ["Cr", "3b", 0, 0, 0.5], ["O", "6c", 0, 0, 0.111]]}}, "values": {"formation_energy_eV_per_atom": -1.651, "energy_above_hull_meV_per_atom": 0, "band_gap_eV": 0.0, "states_at_fermi_level_per_eV_per_atom": 0.1, "unenhanced_sommerfeld_coefficient_mJ_per_K2_per_mol_of_atoms": 0.24, "density_g_per_cm3": 10.38, "volume_Å3_per_atom": 11.16, "magnetic_order": "antiferromagnetic", "kind_of_order_is_decided_in_this_method": true, "net_moment_μB_per_formula_unit": 0.0, "formation_energy_with_spin_orbit_eV_per_atom": -1.647, "band_gap_with_spin_orbit_eV": 0.0, "states_at_fermi_level_with_spin_orbit_per_eV_per_atom": 0.11, "dimensions_of_bonding": 3, "is_polar": false, "nearest_neighbours_Å": {"Cr–O": 1.97, "Pt–O": 2.01}, "neighbours": {"Pt": "2 O at 2.01 Å (180° apart) and 6 Pt at 2.91 Å", "Cr": "6 O at 1.97 Å [CrO₆ octahedron, angles 85 to 95°]", "O": "3 Cr at 1.97 Å and 1 Pt at 2.01 Å"}, "shortest_distances_of_other_pairs_Å": {"Cr–Cr": 2.91, "Pt–Cr": 3.47}, "lowest_mixture_of_other_formulas": [{"formula": "Cr2O3", "space_group": "R-3c", "share_of_atoms": 0.625, "formation_energy_eV_per_atom": -2.375, "structure_is_from": "the Materials Project"}, {"formula": "Pt3O4", "space_group": "Pm-3n", "share_of_atoms": 0.219, "formation_energy_eV_per_atom": -0.66, "structure_is_from": "the Materials Project"}, {"formula": "Pt", "share_of_atoms": 0.156}], "energy_above_that_mixture_meV_per_atom": -23}, "notes_on_the_results": {"notes": ["Through its 6 O, Cr shares edges with 6 Cr. That count leaves out Pt.", "In its magnetic order, a distortion strains the crystal by up to 0.4% and shifts atoms by up to 0.02 Å, which is averaged out in the structure that is given.", "Occupations of the d shells' natural orbitals, out of 1 for each spin, with U = 1 eV on Cr: Cr, majority 0.98 × 3, 0.33, 0.32 and minority 0.25 × 2, 0.10 × 2, 0.08.", "The electrons with a U may settle in several states, and this is the lowest that a search found in this cell.", "Its electrons could fill whole bands, but these overlap the next by at least 1.31 eV.", "The crystal comes out as a metal with its U, which suits insulators: a U favours moments, and an order of charges or orbitals that would open a gap can be missed."]}, "run_times": {"relaxation_and_ground_state": ["The learned potential PET-OMat, first guess at the structure, which DFT may not use (4 atoms): 7 s on 4 vCPUs (AMD EPYC).", "r²SCAN+U single point, 13 runs: from 6 s (4 atoms, 256 k-points, spin-polarised) to 22 s (8 atoms, 392 k-points, spin-polarised, light settings) on 4 vCPUs (Intel Xeon), summing to 2.7 min.", "r²SCAN+U single point, 8 runs (16 atoms, spin-polarised): from 10 s (200 k-points, light settings) to 1.8 min (1,568 k-points) on 16 vCPUs (Intel Xeon), summing to 4.9 min.", "r²SCAN+U search for the lowest filling of the orbitals, 2 runs (spin-polarised, light settings): 5 s (4 atoms, 50 k-points) and 12 s (16 atoms, 20 k-points) on 4 vCPUs (Intel Xeon).", "r²SCAN+U relaxation (4 atoms, 800 k-points, spin-polarised, 6 steps): 17 s on 4 vCPUs (Intel Xeon).", "r²SCAN+U relaxation, 5 runs (spin-polarised): from 20 s (4 atoms, 6,125 k-points, 5 steps) to 3.8 min (16 atoms, 1,568 k-points, 5 steps) on 16 vCPUs (Intel Xeon), summing to 5.8 min.", "r²SCAN+U single point with band energies (16 atoms, 1,568 k-points, bands at 344 k-points, spin-polarised): 1.7 min on 16 vCPUs (Intel Xeon).", "r²SCAN+U single point with density of states (16 atoms, 126 k-points, 1,008-point k-mesh for the density of states, spin-polarised): 31 s on 16 vCPUs (Intel Xeon).", "r²SCAN+U+SOC single point with density of states (16 atoms, 126 k-points, 1,008-point k-mesh for the density of states): 2.6 min on 16 vCPUs (Intel Xeon).", "Together these used 4.3 vCPU-hours."]}}